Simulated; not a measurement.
{"formula": "AuInP2", "space_group": "C2/m", "property": "band gap", "method": {"name": "HSE06, without phonons or spin–orbit coupling, but for the values that name the coupling", "program": "dft", "known_error": "In our tests HSE06 closed several narrow gaps, of up to 0.3 eV, and an optical one of 0.75 eV. A zero can also be false where the real crystal has a lower symmetry."}, "structure": {"cell": {"a": 11.073, "b": 3.288, "c": 4.842, "beta": 111}, "sites": [["Au", "2a", 0, 0, 0], ["In", "2d", 0, 0.5, 0.5], ["P", "4i", 0.2332, 0, 0.1359]], "relaxed_in": "r²SCAN", "starting_structure": "a calculated one from the Alexandria database"}, "values": {"band_gap_eV": 0.0, "band_gap_with_spin_orbit_eV": 0.0}, "ground_state": {"method": "r²SCAN", "program": "dft", "energy_above_hull_meV_per_atom": 84, "band_gap_eV": 0.0, "band_gap_with_spin_orbit_eV": 0.0, "magnetic_order": "none"}, "notes_on_the_results": {"notes": ["When HSE06 is made self-consistent with spin–orbit coupling, there is still no gap."]}, "run_times": {"this_property": ["HSE06 single point with band energies (4 atoms, 225 k-points, bands at 9 k-points): 16 s on 16 vCPUs (AMD EPYC).", "r²SCAN+SOC single point with band energies (4 atoms, 360 k-points, with a search for the band edges over many further k-points): 13 s on 16 vCPUs (AMD EPYC).", "HSE06+SOC single point with band energies (4 atoms, 225 k-points, bands at 4 k-points): 67 s on 16 vCPUs (AMD EPYC).", "Together these used 26 vCPU-minutes."]}}